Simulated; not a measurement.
{"pair": "H–Au", "atomic_numbers": [1, 79], "series": ["Short-range repulsion between H and another atom", "Short-range repulsion between Au and another atom"], "about": "The energy of two neutral atoms as they're pushed together, over that of the separate atoms in the same method. It sets how an ion scatters and slows in plasma etching, sputtering and implantation. Each value is that of the lowest electronic state found with the nuclei at rest. A real collision can be too fast to stay in that state, and can eject electrons, and in a solid the neighbours change the last few eV.", "method": "All-electron calculations in PySCF, spin-unrestricted, with scalar relativity (spin-free X2C), Gaussian nuclei, density fitting and no spin–orbit coupling. The basis is Dyall's uncontracted all-electron triple-zeta one, to which we added even-tempered diffuse functions, and d and f functions in its gaps. It has no counterpoise correction. Of the functionals, r²SCAN is the main one, and only ωB97M-V has a term for dispersion.", "search": "At each distance r²SCAN searched the spins and the numbers of filled σ, π, δ and φ orbitals, in the like double-zeta basis, with real orbitals and the symmetry C2v. It moved one electron at a time, tried the neighbouring distances' configurations and orbitals, and tried opposite spins on the two atoms. The other methods ranked up to twelve of its configurations within 2 eV of its lowest, in that basis. Its own lowest few and each of theirs were then run in the triple-zeta basis, where each method gives its lowest. They all start from r²SCAN's orbitals, so they can miss a state that it puts higher or lacks, as where Hartree–Fock would part the two spins further, or slide into another of the same symmetry. No solution's stability was tested, so one may be a saddle point, and too high. For each free atom, up to eight within 2 eV were run in every method. A d-block atom was also run from every high-spin filling of its s and d orbitals, and of their hybrids. Under about 100 eV, Hartree–Fock then made a like search of its own for the pair, and gives the lower of its two results. MP2 and CCSD(T) weren't run on that search's states.", "correlated_methods": "CCSD(T) is unrestricted MP2 in the triple-zeta basis, plus the difference between CCSD(T) and MP2 in the double-zeta one, without its highest empty orbitals. For the pair it's the lowest over the configurations that are lowest in r²SCAN, ωB97M-V or MP2. A run with an amplitude over 0.6 has broken down, and isn't counted, for the pair or for an atom. CCSD(T) also needs the same Hartree–Fock determinant in both bases. So under 100 eV it isn't given where a jump in the difference between their MP2 correlation energies suggests otherwise, as at about 0.2% of points. MP2 and CCSD(T) correlate the outer 34 of the 80 electrons, and are given only at distances where a gap still lies between those and the rest. In MP2 tests of four heavy pairs that freeze shallow shells, that raised the repulsion by up to 4% at 20 to 110 eV, and by up to 16% at a few eV.", "formulas": "ZBL, Kr–C and Molière aren't calculations of this pair. They're the general screened Coulomb formulas that simulators of sputtering and implantation use, with the last two on Firsov's screening length, as in SDTrimSP's manual (Mutzke et al., report IPP 2019-02).", "numerical_checks": "A sample of 89 pairs was searched again, about twice as widely. Atoms with open d shells are the hardest to search, and there is one such atom in 39 of those pairs, and two in 14. Of the sample's 1845 distances, the second search was over 0.05 eV lower at 5 (at worst by 0.08 eV, for Mg–La at 2.2 Å, or 4% of its energy of 2.11 eV), and the first at 4 (at worst by 0.12 eV, for Br–Zr at 2 Å, or 7.1% of its energy of -1.67 eV). At 24 test geometries of 12 pairs, a much finer grid, exact integrals on the same density, and dropping fewer nearly dependent functions each moved r²SCAN's repulsion by at most 0.004 eV, and at most 0.7%.", "lab_check": "This sort of pair hasn't been checked against measurements, which we have only for pairs of noble gases. Pairs of noble gases missed our check against 26 curves of 14 pairs, which were fitted to the scattering of fast beams between 1954 and 1974, and mostly come from one review (Leonas, Sov. Phys. Usp. 15, 266 (1973)). At the middles of those curves, from 0.4 to 78 eV, r²SCAN's closest approach is off by a mean 5.4% (the mark was 5%, the signed mean is +3.7% and the worst 13%), CCSD(T)'s by 5.4% and the ZBL formula's by 9.7%. In its changes between pairs, of a mean 0.61 Å, r²SCAN is off by 21% (the mark was a third), with the right sign in 219 of the 222 over 0.1 Å.", "free_atoms_in_r²SCAN": {"H": {"spin": 1, "highest_filled_level_eV": -8.03}, "Au": {"spin": 1, "highest_filled_level_eV": -6.33}}, "energies_eV": [{"distance_Å": 0.07, "r²SCAN": 8519.8, "LDA": 8519.5, "PBE0": 8519.5, "ωB97M-V": 8519.6, "Hartree–Fock": 8519.9, "MP2": 8518.5, "CCSD(T)": 8518.6, "ZBL": 9442.3, "Kr–C": 8985.0, "Molière": 8565.9}, {"distance_Å": 0.1, "r²SCAN": 4845.1, "LDA": 4844.6, "PBE0": 4844.8, "ωB97M-V": 4844.9, "Hartree–Fock": 4845.3, "MP2": 4843.9, "CCSD(T)": 4843.9, "ZBL": 5485.3, "Kr–C": 5112.7, "Molière": 4890.0}, {"distance_Å": 0.125, "r²SCAN": 3307.3, "LDA": 3306.6, "PBE0": 3307.0, "ωB97M-V": 3307.1, "Hartree–Fock": 3307.4, "MP2": 3306.1, "CCSD(T)": 3306.1, "ZBL": 3801.3, "Kr–C": 3494.8, "Molière": 3348.6}, {"distance_Å": 0.15, "r²SCAN": 2358.0, "LDA": 2357.6, "PBE0": 2357.8, "ωB97M-V": 2357.9, "Hartree–Fock": 2358.1, "MP2": 2356.7, "CCSD(T)": 2356.7, "ZBL": 2765.4, "Kr–C": 2515.9, "Molière": 2415.8}, {"distance_Å": 0.2, "r²SCAN": 1306.6, "LDA": 1306.7, "PBE0": 1306.7, "ωB97M-V": 1306.7, "Hartree–Fock": 1306.8, "MP2": 1305.3, "CCSD(T)": 1305.3, "ZBL": 1607.7, "Kr–C": 1442.9, "Molière": 1398.9}, {"distance_Å": 0.25, "r²SCAN": 798.0, "LDA": 798.0, "PBE0": 798.2, "ωB97M-V": 798.2, "Hartree–Fock": 798.5, "MP2": 796.9, "CCSD(T)": 797.0, "ZBL": 1014.1, "Kr–C": 903.0, "Molière": 892.7}, {"distance_Å": 0.3, "r²SCAN": 524.8, "LDA": 524.6, "PBE0": 525.1, "ωB97M-V": 525.1, "Hartree–Fock": 525.8, "MP2": 523.8, "CCSD(T)": 524.0, "ZBL": 675.4, "Kr–C": 597.9, "Molière": 608.3}, {"distance_Å": 0.35, "r²SCAN": 361.2, "LDA": 360.8, "PBE0": 361.5, "ωB97M-V": 361.5, "Hartree–Fock": 362.6, "MP2": 360.4, "CCSD(T)": 360.6, "ZBL": 468.3, "Kr–C": 412.0, "Molière": 433.9}, {"distance_Å": 0.4, "r²SCAN": 254.9, "LDA": 254.5, "PBE0": 255.2, "ωB97M-V": 255.3, "Hartree–Fock": 256.5, "MP2": 254.2, "CCSD(T)": 254.5, "ZBL": 334.9, "Kr–C": 292.5, "Molière": 319.8}, {"distance_Å": 0.45, "r²SCAN": 182.7, "LDA": 182.3, "PBE0": 183.0, "ωB97M-V": 183.0, "Hartree–Fock": 184.2, "MP2": 182.0, "CCSD(T)": 182.3, "ZBL": 245.7, "Kr–C": 212.8, "Molière": 241.5}, {"distance_Å": 0.5, "r²SCAN": 132.4, "LDA": 132.0, "PBE0": 132.7, "ωB97M-V": 132.7, "Hartree–Fock": 133.9, "MP2": 131.8, "CCSD(T)": 132.0, "ZBL": 184.0, "Kr–C": 157.9, "Molière": 185.6}, {"distance_Å": 0.6, "r²SCAN": 71.2, "LDA": 70.84, "PBE0": 71.49, "ωB97M-V": 71.52, "Hartree–Fock": 72.68, "MP2": 70.7, "CCSD(T)": 70.87, "ZBL": 108.5, "Kr–C": 91.2, "Molière": 113.9}, {"distance_Å": 0.7, "r²SCAN": 38.87, "LDA": 38.46, "PBE0": 39.15, "ωB97M-V": 39.19, "Hartree–Fock": 40.42, "MP2": 38.43, "CCSD(T)": 38.6, "ZBL": 67.37, "Kr–C": 55.4, "Molière": 72.36}, {"distance_Å": 0.8, "r²SCAN": 20.85, "LDA": 20.41, "PBE0": 21.15, "ωB97M-V": 21.22, "Hartree–Fock": 22.53, "MP2": 20.47, "CCSD(T)": 20.65, "ZBL": 43.45, "Kr–C": 34.98, "Molière": 47.05}, {"distance_Å": 0.9, "r²SCAN": 10.44, "LDA": 9.974, "PBE0": 10.76, "ωB97M-V": 10.83, "Hartree–Fock": 12.22, "MP2": 10.11, "CCSD(T)": 10.3, "ZBL": 28.86, "Kr–C": 22.75, "Molière": 31.12}, {"distance_Å": 1.0, "r²SCAN": 4.289, "LDA": 3.813, "PBE0": 4.631, "ωB97M-V": 4.697, "Hartree–Fock": 6.144, "MP2": 4.032, "CCSD(T)": 4.2, "ZBL": 19.62, "Kr–C": 15.15, "Molière": 20.84}, {"distance_Å": 1.1, "r²SCAN": 0.651, "LDA": 0.173, "PBE0": 1.006, "ωB97M-V": 1.062, "Hartree–Fock": 2.53, "MP2": 0.473, "CCSD(T)": 0.612, "ZBL": 13.61, "Kr–C": 10.26, "Molière": 14.11}, {"distance_Å": 1.2, "r²SCAN": -1.452, "LDA": -1.932, "PBE0": -1.096, "ωB97M-V": -1.054, "Hartree–Fock": 0.407, "MP2": -1.545, "CCSD(T)": -1.452, "ZBL": 9.593, "Kr–C": 7.055, "Molière": 9.627}, {"distance_Å": 1.3, "r²SCAN": -2.6, "LDA": -3.084, "PBE0": -2.254, "ωB97M-V": -2.229, "Hartree–Fock": -0.796, "MP2": -2.608, "CCSD(T)": -2.572, "ZBL": 6.863, "Kr–C": 4.904, "Molière": 6.616}], "closest_approach": {"about": "The turning point of a head-on collision with that energy in the centre-of-mass frame, by interpolating each method's energies.", "values": [{"energy_eV": 1, "distance_Å": {"r²SCAN": 1.088, "LDA": 1.072, "PBE0": 1.1, "ωB97M-V": 1.102, "Hartree–Fock": 1.166, "MP2": 1.081, "CCSD(T)": 1.086, "ZBL": 1.962, "Kr–C": 1.763, "Molière": 1.825}, "formulas'_errors_in_%_of_r²SCAN's_distance": {"ZBL": 80.4, "Kr–C": 62.1, "Molière": 67.8}, "of_the_methods_but_Hartree–Fock": {"spread_in_%_of_r²SCAN's_distance": 2.8, "against_ZBL": "all stop the atoms closer together"}}, {"energy_eV": 3, "distance_Å": {"r²SCAN": 1.03, "LDA": 1.018, "PBE0": 1.039, "ωB97M-V": 1.04, "Hartree–Fock": 1.084, "MP2": 1.024, "CCSD(T)": 1.028, "ZBL": 1.565, "Kr–C": 1.439, "Molière": 1.516}, "formulas'_errors_in_%_of_r²SCAN's_distance": {"ZBL": 52.0, "Kr–C": 39.8, "Molière": 47.2}, "of_the_methods_but_Hartree–Fock": {"spread_in_%_of_r²SCAN's_distance": 2.1, "against_ZBL": "all stop the atoms closer together"}}, {"energy_eV": 10, "distance_Å": {"r²SCAN": 0.906, "LDA": 0.9, "PBE0": 0.91, "ωB97M-V": 0.911, "Hartree–Fock": 0.931, "MP2": 0.901, "CCSD(T)": 0.904, "ZBL": 1.188, "Kr–C": 1.107, "Molière": 1.19}, "formulas'_errors_in_%_of_r²SCAN's_distance": {"ZBL": 31.2, "Kr–C": 22.2, "Molière": 31.4}, "of_the_methods_but_Hartree–Fock": {"spread_in_%_of_r²SCAN's_distance": 1.2, "against_ZBL": "all stop the atoms closer together"}}, {"energy_eV": 30, "distance_Å": {"r²SCAN": 0.742, "LDA": 0.74, "PBE0": 0.744, "ωB97M-V": 0.744, "Hartree–Fock": 0.751, "MP2": 0.74, "CCSD(T)": 0.741, "ZBL": 0.89, "Kr–C": 0.835, "Molière": 0.909}, "formulas'_errors_in_%_of_r²SCAN's_distance": {"ZBL": 19.9, "Kr–C": 12.5, "Molière": 22.5}, "of_the_methods_but_Hartree–Fock": {"spread_in_%_of_r²SCAN's_distance": 0.6, "against_ZBL": "all stop the atoms closer together"}}, {"energy_eV": 100, "distance_Å": {"r²SCAN": 0.545, "LDA": 0.544, "PBE0": 0.545, "ωB97M-V": 0.545, "Hartree–Fock": 0.547, "MP2": 0.544, "CCSD(T)": 0.544, "ZBL": 0.617, "Kr–C": 0.582, "Molière": 0.628}, "formulas'_errors_in_%_of_r²SCAN's_distance": {"ZBL": 13.2, "Kr–C": 7.0, "Molière": 15.3}, "of_the_methods_but_Hartree–Fock": {"spread_in_%_of_r²SCAN's_distance": 0.3, "against_ZBL": "all stop the atoms closer together"}}, {"energy_eV": 300, "distance_Å": {"r²SCAN": 0.3763, "LDA": 0.3761, "PBE0": 0.3764, "ωB97M-V": 0.3765, "Hartree–Fock": 0.377, "MP2": 0.3759, "CCSD(T)": 0.376, "ZBL": 0.4174, "Kr–C": 0.3962, "Molière": 0.4111}, "formulas'_errors_in_%_of_r²SCAN's_distance": {"ZBL": 10.9, "Kr–C": 5.3, "Molière": 9.2}, "of_the_methods_but_Hartree–Fock": {"spread_in_%_of_r²SCAN's_distance": 0.1, "against_ZBL": "all stop the atoms closer together"}}, {"energy_eV": 1000, "distance_Å": {"r²SCAN": 0.2261, "LDA": 0.2261, "PBE0": 0.2261, "ωB97M-V": 0.2261, "Hartree–Fock": 0.2261, "MP2": 0.2259, "CCSD(T)": 0.226, "ZBL": 0.2516, "Kr–C": 0.2385, "Molière": 0.2365}, "formulas'_errors_in_%_of_r²SCAN's_distance": {"ZBL": 11.3, "Kr–C": 5.5, "Molière": 4.6}, "of_the_methods_but_Hartree–Fock": {"spread_in_%_of_r²SCAN's_distance": 0.1, "against_ZBL": "all stop the atoms closer together"}}, {"energy_eV": 3000, "distance_Å": {"r²SCAN": 0.132, "LDA": 0.1319, "PBE0": 0.1319, "ωB97M-V": 0.1319, "Hartree–Fock": 0.132, "MP2": 0.1319, "CCSD(T)": 0.1319, "ZBL": 0.1433, "Kr–C": 0.1362, "Molière": 0.133}, "formulas'_errors_in_%_of_r²SCAN's_distance": {"ZBL": 8.6, "Kr–C": 3.2, "Molière": 0.8}, "of_the_methods_but_Hartree–Fock": {"spread_in_%_of_r²SCAN's_distance": 0.0, "against_ZBL": "all stop the atoms closer together"}}]}, "momentum_transfer_cross_section": {"about": "The classical scattering integral of 1 − cos θ over the impact area, at that energy in the centre-of-mass frame, by our own quadrature. A calculated curve counts only where it's positive, so the pair's attraction is left out. The nuclear stopping is the energy that the moving atom loses to one at rest, integrated over the impact area, and so is that area times half its loss in a head-on collision. It's for the elements' mean masses, and leaves out electronic stopping.", "values": [{"energy_eV": 100, "area_Å²": {"r²SCAN": 1.17, "LDA": 1.16, "PBE0": 1.17, "ωB97M-V": 1.17, "Hartree–Fock": 1.18, "MP2": 1.16, "CCSD(T)": 1.16, "ZBL": 1.53, "Kr–C": 1.36, "Molière": 1.6}, "formulas'_errors_in_%_of_r²SCAN's_area": {"ZBL": 31.0, "Kr–C": 16.4, "Molière": 37.5}, "nuclear_stopping": {"H on Au": {"energy_in_the_laboratory_eV": 101, "eV_Å²": {"r²SCAN": 1.19, "ZBL": 1.56}}, "Au on H": {"energy_in_the_laboratory_eV": 19640, "eV_Å²": {"r²SCAN": 232.0, "ZBL": 304.0}}}}, {"energy_eV": 300, "area_Å²": {"r²SCAN": 0.597, "LDA": 0.596, "PBE0": 0.597, "ωB97M-V": 0.597, "Hartree–Fock": 0.599, "MP2": 0.595, "CCSD(T)": 0.596, "ZBL": 0.736, "Kr–C": 0.661, "Molière": 0.743}, "formulas'_errors_in_%_of_r²SCAN's_area": {"ZBL": 23.3, "Kr–C": 10.8, "Molière": 24.5}, "nuclear_stopping": {"H on Au": {"energy_in_the_laboratory_eV": 302, "eV_Å²": {"r²SCAN": 1.82, "ZBL": 2.25}}, "Au on H": {"energy_in_the_laboratory_eV": 58921, "eV_Å²": {"r²SCAN": 356.0, "ZBL": 439.0}}}}, {"energy_eV": 1000, "area_Å²": {"r²SCAN": 0.235, "LDA": 0.235, "PBE0": 0.235, "ωB97M-V": 0.235, "Hartree–Fock": 0.235, "MP2": 0.235, "CCSD(T)": 0.235, "ZBL": 0.289, "Kr–C": 0.261, "Molière": 0.267}, "formulas'_errors_in_%_of_r²SCAN's_area": {"ZBL": 23.1, "Kr–C": 10.9, "Molière": 13.8}, "nuclear_stopping": {"H on Au": {"energy_in_the_laboratory_eV": 1005, "eV_Å²": {"r²SCAN": 2.39, "ZBL": 2.95}}, "Au on H": {"energy_in_the_laboratory_eV": 196403, "eV_Å²": {"r²SCAN": 468.0, "ZBL": 576.0}}}}, {"energy_eV": 3000, "area_Å²": {"r²SCAN": 0.0868, "LDA": 0.0868, "PBE0": 0.0868, "ωB97M-V": 0.0868, "Hartree–Fock": 0.0867, "MP2": 0.0867, "CCSD(T)": 0.0867, "ZBL": 0.105, "Kr–C": 0.0943, "Molière": 0.0917}, "formulas'_errors_in_%_of_r²SCAN's_area": {"ZBL": 20.8, "Kr–C": 8.7, "Molière": 5.7}, "nuclear_stopping": {"H on Au": {"energy_in_the_laboratory_eV": 3015, "eV_Å²": {"r²SCAN": 2.65, "ZBL": 3.2}}, "Au on H": {"energy_in_the_laboratory_eV": 589210, "eV_Å²": {"r²SCAN": 518.0, "ZBL": 626.0}}}}]}, "electronic_states": {"about": "In r²SCAN. The screening is the energy as a share of the bare nuclei's repulsion. The spin is the excess of electrons with one spin over those with the other, or 2S. Where S² is well over S(S + 1), the determinant mixes several spin states, and its spin needn't be the true ground state's. Other methods' spins are given where their lowest configuration's differs. A dipole is positive if the second atom's end is. The next configuration's energy is over the lowest's, and is given only where one that was run lies within 1 eV. It has to differ in its numbers of σ, π, δ or φ electrons, or of doubly filled orbitals.", "values": [{"distance_Å": 0.07, "screening": 0.524, "electrons": "28 σ, 32 π, 16 δ, 4 φ", "spin": 0, "S²": 0.0, "highest_filled_level_eV": -6.86, "dipole_D": 0.14, "starts_tried": 4}, {"distance_Å": 0.1, "screening": 0.426, "electrons": "28 σ, 32 π, 16 δ, 4 φ", "spin": 0, "S²": 0.0, "highest_filled_level_eV": -6.87, "dipole_D": 0.14, "starts_tried": 5}, {"distance_Å": 0.125, "screening": 0.363, "electrons": "28 σ, 32 π, 16 δ, 4 φ", "spin": 0, "S²": 0.0, "highest_filled_level_eV": -6.87, "dipole_D": 0.15, "starts_tried": 5}, {"distance_Å": 0.15, "screening": 0.311, "electrons": "28 σ, 32 π, 16 δ, 4 φ", "spin": 0, "S²": 0.0, "highest_filled_level_eV": -6.87, "dipole_D": 0.17, "starts_tried": 5}, {"distance_Å": 0.2, "screening": 0.23, "electrons": "28 σ, 32 π, 16 δ, 4 φ", "spin": 0, "S²": 0.0, "highest_filled_level_eV": -6.88, "dipole_D": 0.2, "starts_tried": 5}, {"distance_Å": 0.25, "screening": 0.175, "electrons": "28 σ, 32 π, 16 δ, 4 φ", "spin": 0, "S²": 0.0, "highest_filled_level_eV": -6.91, "dipole_D": 0.26, "starts_tried": 5}, {"distance_Å": 0.3, "screening": 0.138, "electrons": "28 σ, 32 π, 16 δ, 4 φ", "spin": 0, "S²": 0.0, "highest_filled_level_eV": -6.94, "dipole_D": 0.33, "starts_tried": 5}, {"distance_Å": 0.35, "screening": 0.111, "electrons": "28 σ, 32 π, 16 δ, 4 φ", "spin": 0, "S²": 0.0, "highest_filled_level_eV": -6.95, "dipole_D": 0.41, "starts_tried": 5}, {"distance_Å": 0.4, "screening": 0.0896, "electrons": "28 σ, 32 π, 16 δ, 4 φ", "spin": 0, "S²": 0.0, "highest_filled_level_eV": -6.95, "dipole_D": 0.46, "starts_tried": 5}, {"distance_Å": 0.45, "screening": 0.0723, "electrons": "28 σ, 32 π, 16 δ, 4 φ", "spin": 0, "S²": 0.0, "highest_filled_level_eV": -6.94, "dipole_D": 0.49, "starts_tried": 5}, {"distance_Å": 0.5, "screening": 0.0582, "electrons": "28 σ, 32 π, 16 δ, 4 φ", "spin": 0, "S²": 0.0, "highest_filled_level_eV": -6.94, "dipole_D": 0.52, "starts_tried": 5}, {"distance_Å": 0.6, "screening": 0.0376, "electrons": "28 σ, 32 π, 16 δ, 4 φ", "spin": 0, "S²": 0.0, "highest_filled_level_eV": -6.92, "dipole_D": 0.56, "starts_tried": 5}, {"distance_Å": 0.7, "screening": 0.0239, "electrons": "28 σ, 32 π, 16 δ, 4 φ", "spin": 0, "S²": 0.0, "highest_filled_level_eV": -6.89, "dipole_D": 0.62, "starts_tried": 5}, {"distance_Å": 0.8, "screening": 0.0147, "electrons": "28 σ, 32 π, 16 δ, 4 φ", "spin": 0, "S²": 0.0, "highest_filled_level_eV": -6.86, "dipole_D": 0.7, "starts_tried": 5}, {"distance_Å": 0.9, "screening": 0.00826, "electrons": "28 σ, 32 π, 16 δ, 4 φ", "spin": 0, "S²": 0.0, "highest_filled_level_eV": -6.83, "dipole_D": 0.79, "starts_tried": 5}, {"distance_Å": 1.0, "screening": 0.00377, "electrons": "28 σ, 32 π, 16 δ, 4 φ", "spin": 0, "S²": 0.0, "highest_filled_level_eV": -6.8, "dipole_D": 0.89, "starts_tried": 5}, {"distance_Å": 1.1, "screening": 0.000629, "electrons": "28 σ, 32 π, 16 δ, 4 φ", "spin": 0, "S²": 0.0, "highest_filled_level_eV": -6.76, "dipole_D": 0.98, "starts_tried": 5}, {"distance_Å": 1.2, "screening": -0.00153, "electrons": "28 σ, 32 π, 16 δ, 4 φ", "spin": 0, "S²": 0.0, "highest_filled_level_eV": -6.73, "dipole_D": 1.05, "starts_tried": 5}, {"distance_Å": 1.3, "screening": -0.00297, "electrons": "28 σ, 32 π, 16 δ, 4 φ", "spin": 0, "S²": 0.0, "highest_filled_level_eV": -6.7, "dipole_D": 1.11, "starts_tried": 5}]}, "convergence_with_the_basis": [{"distance_Å": 0.125, "r²SCAN_eV": {"double_zeta": 3309.1, "triple_zeta": 3307.3, "quadruple_zeta": 3306.9}, "triple_over_quadruple_in_%": 0.0}, {"distance_Å": 0.4, "r²SCAN_eV": {"double_zeta": 255.7, "triple_zeta": 254.9, "quadruple_zeta": 254.6}, "triple_over_quadruple_in_%": 0.1}, {"distance_Å": 0.7, "r²SCAN_eV": {"double_zeta": 39.27, "triple_zeta": 38.87, "quadruple_zeta": 38.66}, "triple_over_quadruple_in_%": 0.5}, {"distance_Å": 1.0, "r²SCAN_eV": {"double_zeta": 4.525, "triple_zeta": 4.289, "quadruple_zeta": 4.252}, "triple_over_quadruple_in_%": 0.9}], "against_VASP": {"about": "How close VASP's PAW files can come. These are other runs than those above: r²SCAN without spin and with Fermi smearing of 0.3 eV, for the pair and its atoms, so that both codes treat spin and occupations alike. The values are free energies. VASP had its PBE-made files, a cubic box of 11 Å and the stated cutoff. Its error is against PySCF with all electrons, and includes those of its frozen cores, its overlapping spheres, its cutoff and its box, and that of PySCF's basis. The box's reached 3.5% in tests with Cs, at 3 eV. VASP's error is given as a percentage only where the all-electron repulsion is over 3 eV. A null is a run that didn't converge or finish, as VASP's may not where its spheres overlap far.", "values": [{"distance_Å": 0.45, "all_electrons_eV": 181.9, "VASP_eV": {"H and Au at 400 eV": 135.7, "H_h_GW and Au_sv_GW at 900 eV": 185.2}, "error_in_%": {"H and Au at 400 eV": -25.4, "H_h_GW and Au_sv_GW at 900 eV": 1.8}}, {"distance_Å": 0.5, "all_electrons_eV": 131.6, "VASP_eV": {"H and Au at 400 eV": 105.4, "H_h_GW and Au_sv_GW at 900 eV": 138.0}, "error_in_%": {"H and Au at 400 eV": -19.9, "H_h_GW and Au_sv_GW at 900 eV": 4.9}}, {"distance_Å": 0.6, "all_electrons_eV": 70.43, "VASP_eV": {"H and Au at 400 eV": 63.23, "H_h_GW and Au_sv_GW at 900 eV": 75.92}, "error_in_%": {"H and Au at 400 eV": -10.2, "H_h_GW and Au_sv_GW at 900 eV": 7.8}}, {"distance_Å": 0.7, "all_electrons_eV": 38.1, "VASP_eV": {"H and Au at 400 eV": 37.0, "H_h_GW and Au_sv_GW at 900 eV": 41.04}, "error_in_%": {"H and Au at 400 eV": -2.9, "H_h_GW and Au_sv_GW at 900 eV": 7.7}}, {"distance_Å": 0.8, "all_electrons_eV": 20.08, "VASP_eV": {"H and Au at 400 eV": 20.5, "H_h_GW and Au_sv_GW at 900 eV": 21.42}, "error_in_%": {"H and Au at 400 eV": 2.1, "H_h_GW and Au_sv_GW at 900 eV": 6.7}}, {"distance_Å": 0.9, "all_electrons_eV": 9.667, "VASP_eV": {"H and Au at 400 eV": 10.18, "H_h_GW and Au_sv_GW at 900 eV": 10.2}, "error_in_%": {"H and Au at 400 eV": 5.3, "H_h_GW and Au_sv_GW at 900 eV": 5.5}}, {"distance_Å": 1.0, "all_electrons_eV": 3.518, "VASP_eV": {"H and Au at 400 eV": 3.836, "H_h_GW and Au_sv_GW at 900 eV": 3.681}, "error_in_%": {"H and Au at 400 eV": 9.0, "H_h_GW and Au_sv_GW at 900 eV": 4.6}}, {"distance_Å": 1.1, "all_electrons_eV": -0.12, "VASP_eV": {"H and Au at 400 eV": 0.046, "H_h_GW and Au_sv_GW at 900 eV": -0.079}}, {"distance_Å": 1.2, "all_electrons_eV": -2.223, "VASP_eV": {"H and Au at 400 eV": -2.13, "H_h_GW and Au_sv_GW at 900 eV": -2.203}}, {"distance_Å": 1.3, "all_electrons_eV": -3.371, "VASP_eV": {"H and Au at 400 eV": -3.308, "H_h_GW and Au_sv_GW at 900 eV": -3.35}}, {"distance_Å": 1.4, "all_electrons_eV": -3.923, "VASP_eV": {"H and Au at 400 eV": -3.875, "H_h_GW and Au_sv_GW at 900 eV": -3.898}}, {"distance_Å": 1.5, "all_electrons_eV": -4.103, "VASP_eV": {"H and Au at 400 eV": -4.065, "H_h_GW and Au_sv_GW at 900 eV": -4.077}}, {"distance_Å": 1.6, "all_electrons_eV": -4.054, "VASP_eV": {"H and Au at 400 eV": -4.023, "H_h_GW and Au_sv_GW at 900 eV": -4.026}}]}, "run_times": ["a free atom's levels in PySCF, in r²SCAN and then Hartree–Fock, to choose its frozen core, 2 runs (1 atoms): 2 to 28 s each on 16 vCPUs (AMD EPYC).", "all-electron runs of a free atom in PySCF: a search of its configurations in r²SCAN, and then LDA, PBE0, ωB97M-V, Hartree–Fock, MP2 and CCSD(T), 2 runs (1 atoms): 9 to 83 s each on 16 vCPUs (AMD EPYC).", "all-electron runs of the pair at each distance in PySCF: a search of its configurations in r²SCAN, and then LDA, PBE0, ωB97M-V, Hartree–Fock, MP2 and CCSD(T) (2 atoms): 786 s on 32 vCPUs (Intel Xeon).", "a search of the pair's configurations, in all-electron Hartree–Fock in PySCF (2 atoms): 157 s on 16 vCPUs (AMD EPYC).", "all-electron runs of a free atom in PySCF, from each high-spin filling of its s and d orbitals: r²SCAN, LDA, PBE0, ωB97M-V, Hartree–Fock, MP2 and CCSD(T) (1 atoms): 163 s on 16 vCPUs (AMD EPYC).", "all-electron r²SCAN single points without spin in PySCF, of the pair and its atoms (2 atoms): 55 s on 16 vCPUs (AMD EPYC)."]}